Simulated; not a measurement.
{"property": "energy of a planar fault", "host": "ZnO", "host_structure": "wurtzite", "fault": "I2 stacking fault on (0 0 0 1)", "condition": "2×10²⁰ free holes per cm³", "series": ["The I2 stacking fault on (0 0 0 1) in wurtzite ZnO, by free carriers"], "definition": "The energy is the excess over the perfect crystal, for each unit of the fault's area. The carriers have a uniform background of opposite charge in place of dopants, in the neutral crystal's lattice. The smearing weakens their binding, and a deep level can draw only on the carriers of this short cell.", "method": "r²SCAN, with plane waves and PAW, in a periodic cell of 36 atoms with no vacuum, and one fault in its 47 Å. The stacking defines the structure, so none was searched for. The atoms and the cell relaxed along the normal, keeping the threefold symmetry. The plane waves faded out smoothly about a cutoff of 540 eV, with Gaussian smearing of 0.1 eV, and energies are taken to zero width. It was relaxed on 16×16×1 (generalised) k-points, and its energy is on 31×31×2 (generalised). The DFT code's search for lower electronic states ran on each final structure, on the coarser mesh, and included magnetic ones. HSE06, PBEsol and LDA repeated it as single points on r²SCAN's structures, at 510, 510 and 510 eV. The structures were scaled by 0.999 for PBEsol and 0.986 for LDA, which brings the pure host to that functional's own volume. HSE06 took the coarser mesh, and its energies add r²SCAN's change from that to the finer one. There is no spin–orbit coupling, and no vibration or temperature. Neighbours are listed out to 2.40 Å, or to 1.22 times the nearest one's distance if that is more.", "known_errors": "Against measured intrinsic, I2 and single Shockley faults in 20 semiconductors, the median error was 10% (6 mJ/m²) in r²SCAN, 11% in HSE06, 18% in PBEsol and 29% in LDA. r²SCAN missed by a factor of 1.7 to 4.6 in ZnO, where it was low, and in GaN, InN, BeO, ZnS and ZnSe, where it was high. Other stackings' energies weren't checked. Cells half as long again moved 14 faults' energies by 1.2 mJ/m² (0.5%) on average, and at most by 9 (2.5%). The effect of strain or of carriers hasn't been checked against measurements.", "fault_energy_mJ_per_m2": {"r2SCAN": 67.8, "HSE06": 81.2, "PBEsol": 53.2, "LDA": 51.3}, "agreement": "The methods agree on the sign. They span 29.9, or 47% of their mean size.", "at_the_fault_r2SCAN": {"energy_for_each_cell_of_the_plane_meV": 38.4, "area_of_that_cell_ang2": 9.07, "on_the_coarser_mesh_mJ_per_m2": 67.8, "expansion_along_the_normal_ang": 0.022, "layers_by_cubic_or_hexagonal_stacking": "hhhhhhhhcchhhhhhhh", "nearest_inequivalent_atoms": [{"element": "Zn", "height_ang": -4.91, "stacking": "hexagonal", "neighbours_ang": "4 O at 1.973", "bader_charge_e": 1.29}, {"element": "O", "height_ang": -2.93, "stacking": "hexagonal", "neighbours_ang": "4 Zn at 1.974", "bader_charge_e": -1.28}, {"element": "Zn", "height_ang": -2.3, "stacking": "cubic", "neighbours_ang": "3 O at 1.973, 1 O at 1.980", "bader_charge_e": 1.29}, {"element": "O", "height_ang": -0.32, "stacking": "cubic", "neighbours_ang": "3 Zn at 1.973, 1 Zn at 1.980", "bader_charge_e": -1.28}, {"element": "Zn", "height_ang": 0.32, "stacking": "cubic", "neighbours_ang": "3 O at 1.973, 1 O at 1.981", "bader_charge_e": 1.28}, {"element": "O", "height_ang": 2.3, "stacking": "cubic", "neighbours_ang": "3 Zn at 1.972, 1 Zn at 1.981", "bader_charge_e": -1.28}, {"element": "Zn", "height_ang": 2.93, "stacking": "hexagonal", "neighbours_ang": "3 O at 1.972, 1 O at 1.977", "bader_charge_e": 1.29}, {"element": "O", "height_ang": 4.91, "stacking": "hexagonal", "neighbours_ang": "3 Zn at 1.971, 1 Zn at 1.977", "bader_charge_e": -1.29}]}, "perfect_crystal_r2SCAN": {"space_group": "P6_3mc (186)", "unstrained_cell_to_which_the_indices_refer": {"a_ang": 3.236, "b_ang": 3.236, "c_ang": 5.212, "alpha": 90.0, "beta": 90.0, "gamma": 120.0}, "bulk_modulus_at_fixed_shape_and_sites_GPa": 150, "unstrained_gap_eV": 1.26, "atoms": [{"element": "O", "neighbours_ang": "3 Zn at 1.971, 1 Zn at 1.979", "bader_charge_e": -1.29}, {"element": "Zn", "neighbours_ang": "3 O at 1.971, 1 O at 1.979", "bader_charge_e": 1.29}]}, "structure_r2SCAN": {"space_group": "R3m (160)", "cell_ang": [[3.236, 0.0, 0.0], [1.618, 2.802, 0.0], [-1.618, -0.934, 46.927]], "atoms_ang": ["Zn 0.000 0.000 -0.011", "O 0.000 0.000 1.968", "Zn 3.236 1.868 2.595", "O 3.236 1.868 4.573", "Zn 0.000 0.000 5.200", "O 0.000 0.000 7.179", "Zn 3.236 1.868 7.806", "O 3.236 1.868 9.785", "Zn 0.000 0.000 10.412", "O 0.000 0.000 12.390", "Zn 3.236 1.868 13.018", "O 3.236 1.868 14.996", "Zn 0.000 0.000 15.625", "O 0.000 0.000 17.602", "Zn 3.236 1.868 18.232", "O 3.236 1.868 20.208", "Zn 0.000 0.000 20.842", "O 0.000 0.000 22.822", "Zn 1.618 0.934 23.456", "O 1.618 0.934 25.437", "Zn 3.236 1.868 26.069", "O 3.236 1.868 28.046", "Zn 1.618 0.934 28.675", "O 1.618 0.934 30.653", "Zn 3.236 1.868 31.281", "O 3.236 1.868 33.259", "Zn 1.618 0.934 33.887", "O 1.618 0.934 35.866", "Zn 3.236 1.868 36.493", "O 3.236 1.868 38.471", "Zn 1.618 0.934 39.098", "O 1.618 0.934 41.077", "Zn 3.236 1.868 41.704", "O 3.236 1.868 43.683", "Zn 1.618 0.934 44.310", "O 1.618 0.934 46.289"]}, "run_times": ["r²SCAN relaxation of the perfect crystal, in the DFT code (4 atoms): 13 s on 8 vCPUs (AMD EPYC).", "r²SCAN relaxation of a fault, with single points of it and of the perfect crystal, in the DFT code, in which at least one calculation stopped for want of memory (36 atoms): 981 s on 16 vCPUs (Intel Xeon).", "HSE06 single points on r²SCAN's structures, in the DFT code (36 atoms): 40 s on one H100.", "PBEsol search for the perfect crystal's volume, in the DFT code (4 atoms): 4 s on 8 vCPUs (AMD EPYC).", "PBEsol single points on r²SCAN's structures, in the DFT code (36 atoms): 515 s on 32 vCPUs (Intel Xeon).", "LDA search for the perfect crystal's volume, in the DFT code (4 atoms): 6 s on 8 vCPUs (AMD EPYC).", "LDA single points on r²SCAN's structures, in the DFT code (36 atoms): 320 s on 32 vCPUs (AMD EPYC 9755)."]}